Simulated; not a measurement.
{"formula": "Ba5Sb3", "space_group": "P6_3/mcm", "property": "band gap", "method": {"name": "HSE06, without phonons or spin–orbit coupling, but for the values that name the coupling", "program": "dft", "known_error": "We have no test on such magnets, and in our tests on 44 magnetic insulators of 3d metals HSE06 missed the measured gap by 0.7 eV on average."}, "notes": ["Whether the gap is direct is judged in the zone of the magnetic cell, which is twice as large as the crystal's primitive cell and folds its bands.", "That is with the moments along c, and is only an estimate, since a magnet's band edges may be other states in the two methods.", "The remaining notes are on the crystal's structure and ground state.", "r²SCAN+rVV10 can choose the wrong magnetic order, or give one to a crystal that really has none."], "values": {"band_gap_eV": 0.58, "gap_type": "indirect", "least_direct_gap_eV": 0.64, "band_gap_with_spin_orbit_eV": 0.58}, "structure": {"cell": {"a": 10.053, "c": 7.753}, "sites": [["Ba", "4d", "1/3", "2/3", 0], ["Ba", "6g", 0.2563, 0, 0.25], ["Sb", "6g", 0.6096, 0, 0.25]], "relaxed_in": "r²SCAN+rVV10", "starting_structure": "a calculated one from the Materials Project"}, "ground_state": {"method": "r²SCAN+rVV10", "program": "dft", "energy_above_hull_meV_per_atom": 0, "band_gap_eV": 0.45, "band_gap_with_spin_orbit_eV": 0.46, "magnetic_order": "antiferromagnetic"}, "notes_on_the_results": {"notes": ["Spin–orbit coupling doesn't change the gap in r²SCAN+rVV10 on this structure, and so is taken not to change HSE06's.", "The remaining notes are on the crystal's structure and ground state.", "Each spin is spread over several atoms or lies between them. The spin density's absolute value adds up to 0.88 μB per formula unit, and the moments within atomic spheres, without their signs, to 0.10. The state that counts as parallel spins has a net moment of 1.00 μB per formula unit."]}, "run_times": {"this_property": ["HSE06 single point with band energies (32 atoms, 4 k-points, bands at 3 k-points, spin-polarised): 3.1 min on 32 vCPUs (Intel Xeon)."]}}